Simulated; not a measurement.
{"formula": "Ca2Ir4GaSi3", "space_group": "P-4m2", "property": "Bader charges", "method": {"name": "r²SCAN, with Bader's analysis of the density", "program": "our DFT code", "known_error": "In our tests on over 100 crystals, our DFT code's and VASP's mean charges of an element differed by 0.01 e in the median, and by about 0.3 e at most, in perchlorates, where our DFT code's match a calculation with all the electrons."}, "notes": ["Sites are numbered by element in the order of the structure's list, and are given only where an element's atoms differ by 0.05 e or more.", "A Bader charge is not an oxidation state: in a salt it's usually smaller, and in an alloy it also counts how the atoms share the space.", "Our own script averages the atoms' charges, and gives any maximum of the density on a bond between two like atoms of a non-metal or metalloid to those atoms.", "Electrons between the atoms, as in an electride, count as an atom's unless the density has a maximum there.", "The values leave out spin–orbit coupling."], "structure": {"cell": {"a": 4.126, "c": 9.973}, "sites": [["Ca", "2g", 0, 0.5, 0.249], ["Ir", "1a", 0, 0, 0], ["Ir", "1b", 0.5, 0.5, 0], ["Ir", "2g", 0, 0.5, 0.6354], ["Ga", "1c", 0.5, 0.5, 0.5], ["Si", "1d", 0, 0, 0.5], ["Si", "2g", 0, 0.5, 0.8754]], "relaxed_in": "r²SCAN", "starting_structure": "a calculated one from the Alexandria database"}, "values": {"mean_charges_e": {"Ca": 1.43, "Ir": -1.68, "Ga": 0.6, "Si": 1.08}, "charges_of_unlike_sites_e": {"Ir1": -1.51, "Ir2": -1.52, "Ir3": -1.84, "Si1": 0.85, "Si2": 1.2}, "mean_basin_volumes_Å3": {"Ca": 12.5, "Ir": 24.4, "Ga": 12.8, "Si": 11.4}}, "ground_state": {"method": "r²SCAN", "program": "our DFT code", "energy_above_hull_meV_per_atom": 35, "magnetic_order": "none"}, "run_times": {"this_property": ["Our DFT code, r²SCAN single point with Bader charges (10 atoms, 576 k-points): 91 s on 4 vCPUs (Intel Xeon)."]}}